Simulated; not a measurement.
{"formula": "AlS", "space_group": "C2/m", "property": "relaxed structure and formation energy", "method": {"name": "r²SCAN+rVV10", "program": "dft", "known_error": "On layered crystals in our tests, it missed measured formation enthalpies by 0.08 eV per atom and volumes by 1.9% on average. Its competing phases and elements may have used any of our builds. Put on one zero, their energies agreed within 0.13 meV per atom in nine of ten, but about one magnetic run in fifty ended in another state."}, "notes": ["The hull is built from a list of measured and predicted phases of these elements, in the same method. Most of those were relaxed by a learned potential and then loosely by DFT, which in a few left the potential's cell as it was.", "A label such as Al1 counts that element's sites, in the structure's order.", "The formation energy is relative to fcc Al and orthorhombic S₈.", "The gap in r²SCAN+rVV10 is typically 20 to 30% too narrow, by our tests."], "structure": {"cell": {"a": 16.025, "b": 3.6, "c": 9.555, "beta": 106.66}, "sites": [["Al", "4i", 0.0748, 0, 0.0961], ["Al", "4i", 0.2365, 0, 0.7065], ["Al", "4i", 0.3471, 0, 0.5618], ["S", "4i", 0.064, 0, 0.3333], ["S", "4i", 0.3555, 0, 0.3229], ["S", "4i", 0.3383, 0, 0.9316]], "relaxed_in": "r²SCAN+rVV10", "before_relaxation": {"source": "a calculated one from the Alexandria database", "space_group": "C2/m", "cell": {"a": 17.724, "b": 3.619, "c": 10.359, "beta": 113.76}, "sites": [["Al", "4i", 0.0733, 0, 0.0988], ["Al", "4i", 0.2449, 0, 0.6943], ["Al", "4i", 0.3424, 0, 0.5684], ["S", "4i", 0.0705, 0, 0.3223], ["S", "4i", 0.3424, 0, 0.3421], ["S", "4i", 0.347, 0, 0.9202]]}}, "values": {"formation_energy_eV_per_atom": -0.969, "energy_above_hull_meV_per_atom": 81, "cohesive_energy_eV_per_atom": 4.38, "band_gap_eV": 1.64, "gap_is_direct": false, "least_direct_gap_eV": 1.92, "density_g_per_cm3": 2.23, "volume_Å3_per_atom": 22.0, "magnetic_order": "none", "dimensions_of_bonding": 2, "is_polar": false, "nearest_neighbours_Å": {"Al–S": 2.29}, "neighbours": {"Al1": "3 S (1 at 2.32 and 2 at 2.34 Å) and 1 Al at 2.57 Å [AlS₃, with angles of 101 and 109°]", "Al2": "3 S (2 at 2.29 and 1 at 2.30 Å) and 1 Al at 2.54 Å [AlS₃, with angles of 103 and 112°]", "Al3": "3 S (1 at 2.32 and 2 at 2.34 Å) and 1 Al at 2.54 Å [AlS₃, with angles of 101 and 103°]", "S1": "3 Al (1 at 2.32 and 2 at 2.34 Å)", "S2": "3 Al (2 at 2.29 and 1 at 2.32 Å)", "S3": "3 Al (1 at 2.30 and 2 at 2.34 Å)"}, "lowest_mixture_of_other_formulas": [{"formula": "Al2S3", "space_group": "I4_1/amd", "share_of_atoms": 0.833, "formation_energy_eV_per_atom": -1.26, "structure_is_from": "the Materials Project"}, {"formula": "Al", "share_of_atoms": 0.167}], "energy_above_that_mixture_meV_per_atom": 81}, "notes_on_the_results": {"notes": ["DFT reaches this structure both by itself and after a learned potential has taken the relaxation's first steps. No distortion of lower symmetry was looked for, except any that an order of spins or orbitals brings, so the crystal may be unstable against one.", "Through its 3 S, each Al shares corners with 6 Al (Al–S–Al 85 to 103°).", "The strongest bonds, judged by their lengths, form layers, and the shortest contact between those is S–S at 3.67 Å.", "Another structure of this formula, one built by analogy with a form of GaS, in space group P6_3/mmc, lies 41 meV per atom below the crystal. That structure has a formation energy of −1.011 eV per atom and 21.9 Å³ per atom, and is listed with 8 atoms in its primitive cell. On its own mesh of k-points, that structure's gap is 1.7 eV in r²SCAN+rVV10.", "No moments survive from a start with parallel spins.", "The band gap is indirect, from a point near k = (0.97, 0, −0.31) to a point near k = (0.02, 0.43, 0.48). The least direct gap lies at a point near k = (1.06, 0, −0.33). Here k is in the reciprocal axes of the conventional cell."]}, "run_times": {"relaxation_and_ground_state": ["The learned potential PET-MAD, first guess at the structure, which DFT may not use (12 atoms): 10 s on 4 vCPUs (AMD EPYC).", "r²SCAN+rVV10 single point (12 atoms, 60 k-points, spin-polarised): 5 s on 16 vCPUs (AMD EPYC).", "r²SCAN+rVV10 single point (12 atoms, 40 k-points, spin-polarised): 12 s on 4 vCPUs (AMD EPYC).", "r²SCAN+rVV10 relaxation, 3 runs (12 atoms): from 4 s (180 k-points, 2 steps) to 12 s (60 k-points, 12 steps) on 16 vCPUs (AMD EPYC), summing to 24 s.", "r²SCAN+rVV10 relaxation (12 atoms, 24 k-points, 7 steps): 10 s on 4 vCPUs (AMD EPYC).", "r²SCAN+rVV10 single point with band energies, 3 runs (12 atoms, 60 k-points): from 6 s (bands at 90 k-points) to 6 s (bands at 37 k-points) on 16 vCPUs (AMD EPYC), summing to 18 s.", "Together these used 15 vCPU-minutes."]}}